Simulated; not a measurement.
{"formula": "Na2Ag3Br8", "space_group": "C2/m", "property": "electric field gradients and quadrupole couplings", "method": {"name": "r²SCAN+rVV10", "program": "dft", "known_error": "In our tests on 74 crystals, none a known magnet or with a U, 83 quadrupole couplings lay typically 10% from the measured ones, but small ones can be far off, and in four salts with nearly degenerate d orbitals Fe's Mössbauer splittings were mostly 1.6 to 3 times too large."}, "notes": ["The gradients are for atoms at rest. Vzz is the tensor's principal value of largest size. A coupling is the size of eQVzz/h, for the isotope's tabulated quadrupole moment Q (Stone, IAEA, INDC(NDS)-0833, 2021). A site's number counts its element's sites in the structure's order.", "The gradients are those of the magnetic state, whose order, uneven filling of the orbitals or slight distortion can give a site a gradient or an asymmetry that the structure's symmetry forbids. Where it makes a site's atoms differ, the largest is given. An NQR line leaves out the hyperfine field of that order, which would split it.", "The remaining notes are on the crystal's structure and ground state.", "Without a U, r²SCAN+rVV10 can turn an insulating oxide or halide with moments into a metal.", "r²SCAN+rVV10 can give a metal moments that are too large, or that the real one lacks, and can choose the wrong order."], "caution": "Some of these results are doubtful; see the notes after them.", "values": {"sites": {"Na": {"Vzz_1e21_V_per_m2": -0.35, "asymmetry": 0.22, "isotope": "23Na", "quadrupole_coupling_size_MHz": 0.874, "highest_NQR_line_MHz": 0.441}, "Ag1": {"Vzz_1e21_V_per_m2": -2.83, "asymmetry": 0.14}, "Ag2": {"Vzz_1e21_V_per_m2": -2.97, "asymmetry": 0.04}, "Br1": {"Vzz_1e21_V_per_m2": -22.5, "asymmetry": 0.13, "Vzz_axis": "at 85° to its shortest bond (to Ag)", "isotope": "79Br", "quadrupole_coupling_size_MHz": 168, "highest_NQR_line_MHz": 84.1}, "Br2": {"Vzz_1e21_V_per_m2": -28.2, "asymmetry": 0.16, "Vzz_axis": "at 88° to its shortest bond (to Ag)", "isotope": "79Br", "quadrupole_coupling_size_MHz": 211, "highest_NQR_line_MHz": 106}, "Br3": {"Vzz_1e21_V_per_m2": 36.2, "asymmetry": 0.26, "Vzz_axis": "towards a neighbouring Ag", "isotope": "79Br", "quadrupole_coupling_size_MHz": 270, "highest_NQR_line_MHz": 137}}}, "structure": {"cell": {"a": 14.009, "b": 7.459, "c": 7.399, "beta": 105.53}, "sites": [["Na", "4i", 0.2604, 0, 0.827], ["Ag", "2a", 0, 0, 0], ["Ag", "4h", 0, 0.2546, 0.5], ["Br", "4i", 0.1208, 0, 0.4448], ["Br", "4i", 0.3703, 0, 0.5268], ["Br", "8j", 0.1105, 0.2424, 0.9203]], "relaxed_in": "r²SCAN+rVV10", "starting_structure": "a calculated one from the Alexandria database"}, "ground_state": {"method": "r²SCAN+rVV10", "program": "dft", "energy_above_hull_meV_per_atom": 54, "magnetic_order": "ferromagnetic", "kind_of_order_is_decided_in_this_method": false}, "notes_on_the_results": {"notes": ["By Löwdin's projections, Br1's p orbital along the axis of Vzz holds 1.94 electrons, and the two across it 1.74 each on average; Br2's p orbital along the axis of Vzz holds 1.96 electrons, and the two across it 1.73 each on average; Br3's p orbital along the axis of Vzz holds 1.64 electrons, and the two across it 1.94 each on average. These counts move charge from anions to cations, so they compare only between sites with like neighbours, and to about 0.03 electron. In our tests such counts followed large changes of a gradient, but not always those of about 10%.", "At Na, Ag1 and Ag2, a coarser mesh of k-points may change the gradient by up to a quarter, or by 0.04 × 10²¹ V/m² where it is small.", "The remaining notes are on the crystal's structure and ground state.", "The magnetic order is undecided, since the lowest states are too close to rank with confidence."]}, "run_times": {"this_property": ["r²SCAN+rVV10 single point with electric field gradients, 2 runs (13 atoms, spin-polarised): 31 s (245 k-points) and 2.3 min (540 k-points) on 16 vCPUs.", "r²SCAN+rVV10 single point (13 atoms, 280 k-points, spin-polarised): 2.1 min on 16 vCPUs (Intel Xeon).", "Together these used 78 vCPU-minutes."]}}